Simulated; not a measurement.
{"formula": "Sc5Co4Ru", "space_group": "P4/mmm", "property": "magnetic ground state among collinear orders", "method": {"name": "r²SCAN", "program": "dft", "known_error": "On metals of V to Ni other than oxides and halides in our tests, it told rightly whether a magnet has a net moment or is an antiferromagnet in 82 of 96, made strong magnets' net moments 14% too large on average, and gave moments to 13 of 22 that have no magnetic order. Its competing phases and elements may have used any of our builds. Put on one zero, their energies agreed within 0.13 meV per atom in nine of ten, but about one magnetic run in fifty ended in another state."}, "notes": ["The moments are spins alone, and a site's is that within a sphere whose radius is about 0.4 of its atom's shortest bond.", "A label such as Sc3 counts that element's sites, in the structure's order.", "r²SCAN puts the magnetic metals Cr, Fe and Co too low in energy beside many of their compounds, so one that has been made can seem unstable, most of all where that element is among its competing phases.", "Plain r²SCAN's moments in the antiferromagnetic metals that we tested were about right where the measured ones are large, but 1 to 2 μB too high where those are about 2 μB or less. Plain r²SCAN also gives moments, small or large, to many metals that have no magnetic order."], "caution": "Some of these results are doubtful; see the notes after them.", "values": {"magnetic_order": "antiferromagnetic", "kind_of_order_is_decided_in_this_method": true, "net_moment_μB_per_formula_unit": 0.0, "site_moments_μB": {"Sc3": [0.17, -0.17], "Co1": [1.21, -1.21], "Co2": [1.21, -1.21]}, "list_of_orders": [{"order": "the ground state's order (spins opposed in all of the Co1–Co2 pairs at 3.10 Å, all of the Co1–Co1 pairs at 3.11 Å, none at 3.16 Å, none of the Co2–Co2 pairs at 6.31 Å and all at 6.34 Å)", "energy_meV_per_magnetic_atom": -38}, {"order": "spins opposed in all of the Co1–Co2 pairs at 3.10 Å, all of the Co1–Co1 pairs at 3.11 Å, none at 3.16 Å, none of the Co2–Co2 pairs at 6.31 Å and none at 6.34 Å", "energy_meV_per_magnetic_atom": -36}, {"order": "spins opposed in all of the Co1–Co2 pairs at 3.10 Å, none of the Co1–Co1 pairs at 3.11 Å, none at 3.16 Å, none of the Co2–Co2 pairs at 6.31 Å and none at 6.34 Å", "energy_meV_per_magnetic_atom": -29}, {"order": "parallel spins on Co1 and Co2", "energy_meV_per_magnetic_atom": 0}]}, "structure": {"cell": {"a": 3.176, "c": 15.552}, "sites": [["Sc", "1a", 0, 0, 0], ["Sc", "2g", 0, 0, 0.199], ["Sc", "2g", 0, 0, 0.3988], ["Co", "2h", 0.5, 0.5, 0.0985], ["Co", "2h", 0.5, 0.5, 0.2955], ["Ru", "1d", 0.5, 0.5, 0.5]], "relaxed_in": "r²SCAN", "starting_structure": "a calculated one from the Alexandria database"}, "ground_state": {"method": "r²SCAN", "program": "dft", "energy_above_hull_meV_per_atom": 3}, "notes_on_the_results": {"notes": ["By their coarse meshes of k-points, the list's energies can be several meV off.", "Spins are opposed in all of the Co1–Co1 pairs at 3.06 Å and in all of the Co1–Co2 pairs at 3.06 Å. The spins form alternating (001) layers, 3.1 to 6.4 Å apart.", "This is the lowest state found from 28 collinear starts. The list's distances and energies, per Co, are from rougher runs with fewer k-points, on the structure relaxed from parallel spins. With the two compared states relaxed and with the full k-points, this state lies 41 meV per Co below the state that parallel spins led to. The list leaves out further states, from −28 up."]}}